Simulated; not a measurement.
{"step": "HCOOH* + F* → HCOO* + HF*", "covered_by": "F*, 12 in the cell, or 10.7 a nm²", "face": "Mo(110)", "about": "Part of a network of reactions for the thermal atomic layer deposition of Mo on itself. The slab was cut from the crystal at rev-vdW-DF2's lattice (a = 3.149 Å), and is 6.7 Å thick, with its lowest 50% of atoms held. In rev-vdW-DF2's tests of this slab with Cl, CO and an adatom, a finer k-mesh than the energies' moved an energy of adsorption by up to 0.03 eV (1.5%), a wider cell (where the site was the same) by 0.02 eV (0.8%), and more held layers by 0.02 eV (0.9%), where the percentages are of those energies' mean size. ", "method": "Plane-wave PAW DFT in our DFT code. rev-vdW-DF2 made the structures and vibrations, from starts that learned potentials proposed, and r²SCAN+rVV10, optB88-vdW and RPBE are single points on those structures. optB88-vdW is close kin to rev-vdW-DF2, so their agreement shows little. RPBE has no dispersion, so it binds large fragments too weakly, to the slab and to each other. A star marks what is adsorbed. Energies are electronic, with no zero-point energy unless they say so. PET-MAD ran with D3 dispersion. The slab is Mo64, with its lowest 32 atoms held, in a cell of 1.12 nm² by 22.5 Å, with a dipole correction. Its k-mesh is 2×2 shifted for structures and 3×3 for energies, which are extrapolated from a Gaussian smearing of 0.2 eV. Each energy had a search for lower electronic states. rev-vdW-DF2's also tested for a magnet, and the other methods have spin only where it found one. In a bond or a structure the slab's atoms are marked (s) and the layer's (l), and z is from the slab's highest atom under the layer alone. Atoms count as bonded within 1.22 times the sum of their covalent radii plus 0.1 Å, and hollows of different stacking aren't told apart. Wavenumbers are with the slab held still, so by the reduced mass the stretch of a bond to one of its atoms is too low, by up to about half where that atom is much the lighter. The layer is held still too, so the stretch of a heavy atom's bond to one of its light atoms can be several times too low. The layer's copies are spectators, and whatever the equation names is added to them. Every structure has that same count, which stay whole on the slab but are arranged anew, and its energy is taken against the layer alone, as its own search arranged it, which needn't be the lowest way. What is added can squeeze the spectators into the rest of a small cell, which can cost more than on a wide face at this coverage. Only a metal atom that is added, bare or in a complex, may bond to spectators, and not if one of its ligands is their like. Any other bond to one counts as another species, and so as another step. Whether such a layer would form, or last at a process's temperature, isn't tested here. Each reactant and product is at its lowest found, in a cell of its own with the whole layer.", "the_layer_alone_in_rev-vdW-DF2": {"copies_by_their_bonds": {"F to 3 Mo": 8, "F to 2 Mo": 4}}, "search": "The learned potential PET-MAD began 18 scans and 40 guesses with the bonds half made, tried tops in 64 further arrangements of the spectators, and refined the lowest. DFT tried 3 of its lowest paths, and a lower one may exist. Moves between sites, of the spectators too, are taken to be faster than the step.", "known_errors": ["Against 15 barriers of small molecules on Ru, Rh, Ir and NiAl, derived from measurements (three are those of functionals that match molecular beams, one of them RPBE), the mean absolute error was 0.41 eV (46% of the mean size) in rev-vdW-DF2, 0.50 (55%) in r²SCAN+rVV10, 0.35 (39%) in optB88-vdW and 0.16 (18%) in RPBE. On average rev-vdW-DF2 put the 7 from the gas 0.56 eV (77%) too low, the 5 splittings on the surface 0.29 eV (31%) too low and the 3 recombinations 0.28 eV (22%) too high. In rev-vdW-DF2, 29 differences between them of over 0.2 eV (0.87 on average) were 58% off, and 86% had the right sign. So rev-vdW-DF2 missed our pass mark (0.2 eV and 25%, with differences under 50% off and 85% right in sign). RPBE met it. Trends between faces are barely tested. No measured case had a halogen, a precursor or a large ligand, or was on Mo or a silicide.", "That check is of clean faces. Among spectators only two values were checked, water's binding among O on Ru and CO's barrier to burning among O on Rh (with 0.44 of a layer, against the measured 0.5), and the mean absolute error was 0.18 eV (20% of the mean size) in rev-vdW-DF2, 0.33 (37%) in r²SCAN+rVV10, 0.18 (21%) in optB88-vdW and 0.27 (30%) in RPBE. These are too few for a pass.", "A lower arrangement may exist. A fragment that is no step's reactant has seldom had such a start.", "Of 161 random states and tops on covered faces, a search twice as long from another seed found one lower by over 0.1 eV for 29 (18%), by 1.12 eV at most, and only a higher one for 25. It found one for 1 of the 2 that had none.", "In 14 random cases with no spin in the narrower cells, VASP's r²SCAN+rVV10 gave the saddles' heights over their two ends within 0.008 eV of this program's on average (1.0% of their mean size), and 0.04 eV at worst."], "outcome": "The top is a saddle that was converged on DFT's forces, with a negative curvature along its mode. DFT relaxations from its two sides gave the structures before and after it. Those could stop at 0.05 eV/Å, so either may be a shelf and no true minimum.", "top_above_the_reactants_eV": {"covered": {"rev-vdW-DF2": 0.51, "r²SCAN+rVV10": 0.54, "optB88-vdW": 0.55, "RPBE": 0.68, "range": "0.17 eV, 30% of their mean size (0.04 eV without RPBE)"}, "clean": {"r²SCAN+rVV10": 0.43, "optB88-vdW": 0.4, "RPBE": 0.38}}, "top_above_the_products_eV": {"covered": {"rev-vdW-DF2": 0.38, "r²SCAN+rVV10": 0.41, "optB88-vdW": 0.37, "RPBE": 0.51, "range": "0.14 eV, 34% of their mean size (0.04 eV without RPBE)"}, "clean": {"r²SCAN+rVV10": -0.21, "optB88-vdW": -0.22, "RPBE": -0.01}}, "reaction_energy_eV": {"covered": {"rev-vdW-DF2": 0.13, "r²SCAN+rVV10": 0.13, "optB88-vdW": 0.17, "RPBE": 0.17, "range": "0.04 eV, 27% of their mean size (0.04 eV without RPBE)", "signs": "agree"}, "clean": {"rev-vdW-DF2": 0.54, "r²SCAN+rVV10": 0.64, "optB88-vdW": 0.62, "RPBE": 0.4}}, "rise_of_the_top_from_the_clean_face_eV": {"r²SCAN+rVV10": 0.56, "optB88-vdW": 0.69, "signs": "agree"}, "rates": {"about": "By transition-state theory, at kT/h over the highest in free energy of the top and the two sides, with no tunnelling, diffusion or count of equivalent paths. Where two fragments meet, a constant is per site, and is to be multiplied by both coverages. The adsorbate's atoms vibrate harmonically on a rigid slab, with imaginary modes and those under 50 cm⁻¹ raised to that, which understates the entropy of what is loosely bound. They leave out the layer's own vibrations and the entropy of its arrangements.", "°C": [200, 300, 400], "forward": {"rev-vdW-DF2_zero_point_change_to_the_top_eV": -0.09, "rev-vdW-DF2_prefactor_over_the_top_at_300_°C_per_s": "3.4e+12", "log10_rate_constant_per_s": {"rev-vdW-DF2": [8.1, 8.8, 9.4], "r²SCAN+rVV10": [7.7, 8.6, 9.2], "optB88-vdW": [7.7, 8.5, 9.1], "RPBE": [6.3, 7.4, 8.1], "range": [1.8, 1.4, 1.3], "range_without_RPBE": [0.4, 0.3, 0.3]}}, "backward": {"rev-vdW-DF2_zero_point_change_to_the_top_eV": -0.08, "rev-vdW-DF2_prefactor_over_the_top_at_300_°C_per_s": "5.7e+12", "log10_rate_constant_per_s": {"rev-vdW-DF2": [9.5, 10.1, 10.5], "r²SCAN+rVV10": [9.2, 9.9, 10.3], "optB88-vdW": [9.6, 10.1, 10.6], "RPBE": [8.1, 9.0, 9.5], "range": [1.5, 1.1, 1.1], "range_without_RPBE": [0.4, 0.2, 0.3]}}}, "in_rev-vdW-DF2": {"apart": {"HCOOH*": "O to 2 Mo; C to 3 Mo; O to 1 Mo", "F*": "F to 3 Mo", "HF*": "F to 1 Mo", "HCOO*": "O to 2 Mo (×2); C to 2 Mo"}, "along_the_path": {"before": {"eV_against_the_top_on_the_structures_mesh": -0.02, "parting_O4–H5_Å": 1.05, "forming_H5–F6_Å": 1.46, "bonded": "O to 2 Mo (×2); C to 2 Mo; F to 1 Mo"}, "top": {"eV_against_the_top_on_the_structures_mesh": 0.0, "parting_O4–H5_Å": 1.17, "forming_H5–F6_Å": 1.21, "bonded": "O to 2 Mo (×2); C to 2 Mo; F to 1 Mo"}, "after": {"eV_against_the_top_on_the_structures_mesh": -0.03, "parting_O4–H5_Å": 1.42, "forming_H5–F6_Å": 1.03, "bonded": "O to 2 Mo (×2); C to 2 Mo; F to 1 Mo"}}, "at_the_top": {"bonds_to_the_slab_Å": {"O1–Mo(s)": [2.16, 2.17], "C2–Mo(s)": [2.25, 2.46], "O4–Mo(s)": [2.25, 2.4], "F6–Mo(s)": [2.13]}, "own_bonds_Å": {"O1–C2": 1.35, "C2–H3": 1.1, "C2–O4": 1.41, "O4–H5": 1.17, "H5–F6": 1.21}, "bader_charge_e": -1.2, "bader_charges_e": {"O1": -1.04, "C2": 0.85, "H3": 0.13, "O4": -1.09, "H5": 0.66, "F6": -0.71}, "work_function_eV": {"the_layer_alone": 5.59, "with_it": 5.62}, "wavenumbers_cm-1": "308i 130 171 199 300 314 385 434 488 590 779 922 1035 1121 1229 1292 1470 3026", "to_the_nearest_spectators_Å": ["O1–F(l) 2.67", "C2–F(l) 2.72", "O1–F(l) 2.73"], "structure_Å": "O1 0.00 0.00 1.77; C2 -0.41 -1.28 1.91; H3 -1.14 -1.47 2.72; O4 0.59 -2.26 1.81; H5 0.37 -3.36 2.10; F6 0.24 -4.56 2.00; Mo(s) -1.39 0.08 0.10; Mo(s) 1.29 0.14 0.05; Mo(s) -0.60 -2.28 -0.10; Mo(s) 2.02 -2.35 -0.12; Mo(s) 0.43 -5.00 -0.08; F(l) 1.60 2.09 1.31; F(l) -2.09 -3.31 1.25; F(l) 2.72 -0.17 1.60"}}, "notes": ["Where a top lies below the reactants or the products, the barrier is only the rise to the higher of those."], "notes_on_the_results": {"doubts": ["In rev-vdW-DF2 1 of 5 starts of HF* didn't stay as they were. The lowest of those bonded to a spectator, or changed or pushed off one, 0.10 eV above the given state."]}, "run_times": ["a search for a fragment's layers with the learned potential PET-MAD (90 atoms): 5,253 s on 16 vCPUs (AMD EPYC).", "anneals by molecular dynamics, and relaxations with a learned potential, and not DFT (76 atoms): 202 s on one shared H100.", "relaxations with a learned potential, and not DFT (76 atoms): 2 s on one shared H100.", "rev-vdW-DF2 relaxation of a slab in our DFT code, 5 runs (76 atoms): 44 to 98 s each on 16 vCPUs (AMD EPYC).", "rev-vdW-DF2 single point on a slab in our DFT code, with a search for lower electronic states, 3 runs (76 to 82 atoms): 23 to 287 s each on 16 vCPUs (AMD EPYC).", "a search for a fragment's poses with the learned potential PET-MAD (69 atoms): 295 s on 16 vCPUs (AMD EPYC).", "a search for a step's saddles with the learned potential PET-MAD, 2 runs (70 to 82 atoms): 923 to 1,550 s each on 16 vCPUs (AMD EPYC).", "a search for a fragment's poses among spectators with the learned potential PET-MAD (81 atoms): 370 s on 16 vCPUs (AMD EPYC).", "rev-vdW-DF2 search for a saddle and its ends in our DFT code, with the learned potential PET-MAD choosing the steps (82 atoms): 591 s on 16 vCPUs (AMD EPYC).", "r²SCAN+rVV10 single point on a slab in our DFT code, with a search for lower electronic states, 2 runs (76 to 82 atoms): 183 to 313 s each on 16 vCPUs (Intel Xeon).", "optB88-vdW single point on a slab in our DFT code, with a search for lower electronic states, 2 runs (76 to 82 atoms): 45 to 52 s each on 16 vCPUs (AMD EPYC).", "RPBE single point on a slab in our DFT code, with a search for lower electronic states, 2 runs (76 to 82 atoms): 31 to 52 s each on 16 vCPUs (AMD EPYC).", "rev-vdW-DF2 force constants of an adsorbate by finite differences in our DFT code (82 atoms): 1,531 s on 16 vCPUs (Intel Xeon)."]}